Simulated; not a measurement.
{"material": "amorphous Hf₄₈Nb₂₂La₂₀Ba₁₀ oxide", "nominal_atomic_percent": {"Ba": 3.44, "Hf": 16.49, "La": 6.87, "Nb": 7.56, "O": 65.64}, "how_its_cells_were_made": "The learned potential PET-MAD-S 1.6 cooled 6 melts of about 98 atoms (starting temperature 4300 to 4500 K) at 95 to 99 K/ps, with its pressure corrected to DFT's, to 45% of their starting temperature, and then to 300 K in a few ps. VASP, in r²SCAN+rVV10 without spin, then relaxed each glass's atoms and volume at 0 K. Springs kept the hot anions from pairing. So fast a quench leaves more disorder than a real glass has, and the composition may really crystallise or unmix.", "cell": "Number 6 of 6. One cell's values scatter about the glass's.", "atoms_in_the_cell": {"Ba": 3, "Hf": 16, "La": 7, "Nb": 7, "O": 63}, "structure": {"method": "A learned potential's quench, last relaxed in r²SCAN+rVV10 by our DFT code.", "cubic_cell_side_angstrom": 11.159, "positions_angstrom": {"Ba": [[7.57, 4.26, 5.04], [0.09, 3.12, 0.12], [5.42, 3.02, 0.52]], "Hf": [[0.69, 5.64, 6.01], [6.51, 5.17, 8.71], [4.73, 10.45, 1.63], [2.54, 1.47, 2.72], [4.99, 0.95, 5.0], [0.49, 7.0, 9.67], [0.0, 8.8, 6.5], [9.73, 9.89, 9.15], [5.74, 10.29, 8.96], [0.81, 10.31, 0.83], [11.1, 0.84, 4.69], [7.67, 7.59, 7.23], [3.57, 5.78, 10.38], [2.13, 3.86, 8.36], [2.65, 9.34, 4.17], [5.02, 2.14, 7.97]], "La": [[8.21, 0.05, 5.99], [3.87, 6.55, 2.65], [3.96, 7.56, 7.17], [2.28, 0.12, 8.05], [8.44, 9.79, 1.17], [10.65, 7.35, 2.86], [8.06, 1.59, 9.69]], "Nb": [[7.86, 1.54, 2.64], [6.38, 8.69, 4.17], [3.07, 8.93, 10.48], [10.6, 2.27, 7.57], [4.07, 4.16, 5.62], [1.05, 4.23, 3.27], [8.64, 6.44, 10.68]], "O": [[2.08, 10.55, 10.29], [0.38, 9.62, 8.32], [0.32, 5.28, 1.93], [10.37, 10.25, 5.38], [4.34, 5.11, 0.9], [1.5, 11.07, 3.85], [5.52, 2.76, 6.01], [1.62, 5.16, 9.93], [7.51, 7.09, 9.23], [9.38, 0.87, 3.53], [6.69, 0.65, 7.82], [10.31, 10.74, 10.82], [6.91, 1.4, 4.4], [10.94, 7.31, 5.18], [9.57, 2.16, 5.97], [10.59, 9.45, 2.02], [9.58, 0.55, 8.11], [2.53, 7.42, 9.24], [2.25, 5.08, 4.52], [7.86, 5.56, 7.29], [2.8, 9.77, 1.5], [1.99, 9.15, 6.07], [6.12, 8.75, 7.61], [4.29, 0.42, 6.75], [1.1, 8.32, 11.09], [1.11, 2.21, 8.92], [10.29, 5.61, 10.48], [4.97, 9.72, 10.9], [5.49, 8.59, 2.46], [7.53, 3.32, 2.54], [9.69, 3.01, 9.03], [7.46, 4.95, 10.59], [3.23, 2.78, 7.11], [6.17, 10.22, 5.19], [0.65, 2.42, 3.66], [4.98, 6.39, 9.13], [8.06, 9.03, 3.5], [4.92, 4.93, 4.2], [8.58, 7.28, 1.18], [4.68, 0.86, 9.44], [8.49, 1.34, 0.83], [1.85, 7.81, 3.25], [6.51, 3.17, 8.85], [10.77, 4.8, 4.52], [5.18, 5.07, 6.87], [2.35, 3.44, 2.1], [3.6, 2.35, 4.37], [0.74, 1.13, 6.52], [6.61, 0.08, 2.02], [6.96, 7.28, 5.32], [9.1, 8.94, 7.25], [3.57, 7.44, 0.45], [9.81, 8.01, 9.91], [4.03, 10.88, 3.64], [2.6, 5.38, 6.91], [4.25, 8.15, 4.74], [4.06, 1.17, 1.46], [7.68, 10.23, 9.85], [1.11, 1.03, 1.34], [0.27, 6.92, 7.63], [3.83, 9.45, 8.67], [3.91, 3.85, 9.44], [0.31, 4.03, 7.17]]}}, "density": {"method": "The volume that VASP's r²SCAN+rVV10 gave after the learned potential's quench.", "known_error": "It was 4% from the measured density (root mean square) in 45 oxide glasses and dense films.", "g_per_cm3": 7.05}, "thermal_conductivity": {"method": "Calculated by the harmonic theory of Allen and Feldman, in r²SCAN+rVV10 without spin, by our plane-wave PAW DFT code. That relaxed the cell's atoms again at its volume, to 0.003 eV/Å, and found its force constants by perturbation theory, at 500 eV and Γ. They were interpolated to 4×4×4 wavevectors, with the long-ranged forces of the Born charges. A mode's diffusivity sums its couplings to the others by the heat flux, and we gave that sum's delta function a Gaussian's standard deviation of 1 meV, which is four spacings of the lower half of the modes. The modes have Bose–Einstein statistics, and the structure is frozen at every temperature. Anharmonicity, the long free paths of sound waves, any electrons' heat and a film's interfaces are left out.", "known_error": "It usually reads low, and it failed its check on films. For about 55 bulk oxide glasses at room temperature, it gave a median 0.8 of the measured value, and 0.65 to 1.1 for eight in ten. About a quarter of those were measured as diffusivities, which we multiplied by our own heat capacities. For 19 oxide and nitride films the median was 0.8 too, but that range was 0.5 to 1.6, and it predicted the changes between one laboratory's films no better than assuming none. In–Zn and In–Ga–Zn oxides read 0.45 to 0.75, and no oxide of Hf or Zr could be checked. Other temperatures are nearly unchecked, and the cold values can be much lower still, as Si₃N₄'s was at 100 K.", "cautions": ["Some of these results are doubtful; see the notes after them."], "at_300_k_w_per_m_k": 0.682, "along_x_y_and_z_at_300_k_w_per_m_k": [0.678, 0.707, 0.662], "by_temperature_w_per_m_k": {"100 K": 0.365, "150 K": 0.484, "200 K": 0.572, "250 K": 0.636, "300 K": 0.682, "400 K": 0.741, "500 K": 0.773, "600 K": 0.793}, "notes_on_the_results": {"cautions": ["In this cell, some interpolated modes away from Γ are imaginary, and are left out."]}}, "dielectric_response": {"method": "Perturbation theory in r²SCAN+rVV10 by our DFT code, on a shifted 2×2×2 mesh, with the ions' part from the harmonic modes at Γ. One soft mode can dominate that part in a cell.", "known_error": "These weren't themselves checked against measurements. In 356 oxide cells both constants were a median 2% above those of a method in VASP, whose static constant erred by about 25% against measured oxides. That one was 1.6 to 1.8 times too high for five of nine films with much La or Zr, and only 0.4 to 0.6 of the four highest measured constants, those of Nb₂O₅, SrTa₂O₆, LaLuO₃ and a bismuth borate.", "electronic_dielectric_constant": 4.14, "static_dielectric_constant": 20.1, "mean_born_charges_e": {"Ba": 2.92, "Hf": 4.84, "La": 4.29, "Nb": 5.29, "O": -2.43}}, "run_times": ["r²SCAN+rVV10 relaxation, perturbation theory with a field and Allen–Feldman sums in our DFT code (96 atoms): 720 s on 16 vCPUs (AMD EPYC)."]}